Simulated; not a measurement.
{"formula": "CsRb2SiF7", "space_group": "P4/mbm", "property": "band gap", "method": {"name": "HSE06, without phonons or spin–orbit coupling, but for the values that name the coupling", "program": "dft"}, "structure": {"cell": {"a": 8.031, "c": 5.859}, "sites": [["Cs", "2a", 0, 0, 0], ["Rb", "4h", 0.1935, 0.6935, 0.5], ["Si", "2d", 0, 0.5, 0], ["F", "2b", 0, 0, 0.5], ["F", "4g", 0.1488, 0.6488, 0], ["F", "8k", 0.3948, 0.8948, 0.2068]], "relaxed_in": "r²SCAN", "starting_structure": "a measured one from the Crystallography Open Database"}, "values": {"band_gap_eV": 7.8, "gap_type": "direct", "valence_top_at": "Γ", "conduction_bottom_at": "Γ", "least_direct_gap_eV": 7.8, "band_gap_with_spin_orbit_eV": 7.79}, "ground_state": {"method": "r²SCAN", "program": "dft", "energy_above_hull_meV_per_atom": 0, "band_gap_eV": 6.63, "magnetic_order": "none"}, "notes_on_the_results": {"notes": ["The gap with spin–orbit coupling is HSE06's, less the 0.01 eV that the coupling takes from the gap in r²SCAN on this structure."], "on_the_method": {"known_error": "In our tests on 19 halides to which it gave over 6 eV, HSE06 was 2 eV narrower than the measured gap on average."}}, "run_times": {"this_property": ["HSE06 single point (22 atoms, 16 k-points): 14 s on 16 vCPUs (AMD EPYC).", "r²SCAN+SOC single point with band energies (22 atoms, 24 k-points, with a search for the band edges over many further k-points): 16 s on 16 vCPUs (AMD EPYC).", "Together these used 8.0 vCPU-minutes.", "Of these, the runs added for a study of the band edges with spin–orbit coupling (methods run: r²SCAN+SOC) used 4.3 vCPU-minutes.", "A calculation may also rest on runs that weren't added for it."]}}